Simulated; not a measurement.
{"formula": "LiBH4", "space_group": "P6_3mc", "property": "Pockels effect", "method": {"name": "r²SCAN perturbation theory for χ⁽²⁾, the Raman tensors, the Born charges and the vibrations at Γ, in a clamped cell at 0 K and at low optical frequency", "program": "The DFT code, with our own scripts for combining those by Veithen, Gonze and Ghosez's formula", "known_error": "In our tests of χ⁽²⁾, from which the electrons' part follows, on 17 crystals with gaps over 1.5 eV in r²SCAN, a main entry was typically 15% from the one measured with infrared light and at worst 3 times it, in NaNO₂, and small entries were far rougher."}, "notes": ["The electrons' response keeps r²SCAN's own gap, which is about 7.3 eV on its k-mesh, though a mesh can miss the band edges. The electrons' part of r doesn't rest on the vibrations, and is given for its own best directions.", "The groups that contain hydrogen are held in one orientation here. In a real crystal such groups often turn or are disordered, which can average their share of the effect away.", "The remaining notes are on the crystal's structure and ground state.", "A real form can lie above another if it is made at high pressure or temperature. DFT can also misrank two forms, as r²SCAN puts rutile above anatase, and hcp Co above bcc.", "The gap in r²SCAN is typically 20 to 30% too narrow, by our tests."], "caution": "The crystal's structure or ground state is in some doubt; see the notes after the results.", "structure": {"cell": {"a": 4.186, "c": 7.231}, "sites": [["Li", "2b", "1/3", "2/3", 0], ["B", "2b", "1/3", "2/3", 0.5719], ["H", "2b", "1/3", "2/3", 0.7395], ["H", "6c", 0.1757, 0.8243, 0.5149]], "relaxed_in": "r²SCAN", "starting_structure": "a calculated one from the Materials Project"}, "values": {"largest_r_pm_per_V": null, "largest_n3r_pm_per_V": null, "largest_n3r_over_the_permittivity_along_the_field_pm_per_V": null, "largest_electrons_part_pm_per_V": 0.08, "refractive_indices_for_light_polarised": {"across c": 1.546, "along c": 1.513}}, "ground_state": {"method": "r²SCAN", "program": "dft", "energy_above_hull_meV_per_atom": 35, "magnetic_order": "none"}, "notes_on_the_results": {"notes": ["No r is given. A vibration at Γ is imaginary, at 258i cm⁻¹, so in r²SCAN the crystal would distort, unless zero-point motion or heat holds it. The ions' response is given only at a minimum. That vibration's kinetic energy is 97% H. Moving the atoms along the vibration at 258i cm⁻¹ would lower the space group to Cc or Cm, or further, depending on how its components are combined.", "The remaining notes are on the crystal's structure and ground state.", "The crystal's relaxation moved far from the starting structure.", "The crystal lies 35 meV per atom above another structure of this formula, one from the Materials Project in space group Pnma."]}, "run_times": {"this_property": ["r²SCAN DFPT Raman tensors and χ⁽²⁾ with their ground state (12 atoms, 48 k-points, 196-point k-mesh for the density and further k-points of its own for the field's response): 9 s on 16 vCPUs (Intel Xeon).", "r²SCAN DFPT Γ-point phonons, permittivity and Born charges with their ground state (12 atoms, 144 k-points, further k-points of its own for the field's response): 14 s on 16 vCPUs (Intel Xeon).", "Together these used 6.1 vCPU-minutes."]}}